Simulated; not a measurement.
{"formula": "YCrSeO6", "space_group": "P-31c", "property": "magnetic ground state among collinear orders", "method": {"name": "r²SCAN+U (U = 1 eV on Cr)", "program": "dft", "known_error": "On oxides and halides with a U in our tests, it told rightly whether a magnet has a net moment or is an antiferromagnet in 158 of 184, missed measured ordered moments by 0.3 μB on average, and gave an order to 10 of 11 that really have none. Its competing phases and elements may have used any of our builds. Put on one zero, their energies agreed within 0.13 meV per atom in nine of ten, but about one magnetic run in fifty ended in another state."}, "notes": ["The moments are spins alone, and a site's is that within a sphere whose radius is about 0.4 of its atom's shortest bond.", "In our tests on oxides, the gap in r²SCAN with a U missed measured ones by 0.5 eV on average, and was about as often too wide as too narrow."], "caution": "Some of these results are doubtful; see the notes after them.", "values": {"magnetic_order": "antiferromagnetic", "kind_of_order_is_decided_in_this_method": true, "net_moment_μB_per_formula_unit": 0.0, "site_moments_μB": {"Cr": [2.37, -2.37]}, "list_of_orders": [{"order": "the ground state's order (spins opposed in 2/3 of the Cr–Cr pairs at 4.97 Å and 1/3 at 5.61 Å)", "energy_meV_per_magnetic_atom": -11.8}, {"order": "spins opposed in 2/3 of the Cr–Cr pairs at 4.97 Å and half at 5.61 Å", "energy_meV_per_magnetic_atom": -11.7}, {"order": "spins opposed in 2/3 of the Cr–Cr pairs at 4.97 Å and 2/3 at 5.61 Å", "energy_meV_per_magnetic_atom": -11.7}, {"order": "parallel spins", "energy_meV_per_magnetic_atom": 0}]}, "structure": {"cell": {"a": 4.969, "c": 9.638}, "sites": [["Y", "2b", 0, 0, 0], ["Cr", "2c", "1/3", "2/3", 0.25], ["Se", "2d", "2/3", "1/3", 0.25], ["O", "12i", 0.0249, 0.3788, 0.6437]], "relaxed_in": "r²SCAN+U (U = 1 eV on Cr)", "starting_structure": "a calculated one from the Open Quantum Materials Database"}, "ground_state": {"method": "r²SCAN+U", "program": "dft", "energy_above_hull_meV_per_atom": 39}, "notes_on_the_results": {"notes": ["By their coarse meshes of k-points, the list's energies can be several meV off.", "Spins are opposed in 2/3 of the Cr–Cr pairs at 4.97 Å and in 1/3 at 5.61 Å. The spins form (100) layers 1.4 to 2.9 Å apart, two up and two down.", "This is the lowest state found from seven collinear starts. The list's distances and energies, per Cr, are from rougher runs with fewer k-points, on the structure relaxed from parallel spins. With the full k-points, and relaxed only where that promised a gain, this state lies 11.8 meV per Cr below parallel spins. Relaxing this order promised next to no gain, so its structure is the one to which the parallel start relaxed. The list leaves out further states, from 0.0 up."]}}